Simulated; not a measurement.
{"formula": "Ba2ZnAs2", "space_group": "Ibam", "property": "lattice thermal conductivity", "of": {"temperature_K": 600}, "method": {"name": "the phonons' Boltzmann equation with three-phonon, four-phonon and isotope scattering, and wave-like tunnelling between branches, on forces from r²SCAN+rVV10", "program": "The DFT code, phono3py 4.13 and FourPhonon 1.3, with our own scripts for the force constants", "known_error": "In our test of r²SCAN near 300 K on 7 crystals with such strongly damped phonons, it was typically a factor of 1.4 from the measured value, and mostly too low."}, "notes": ["The conductivity is a mean over directions, for the perfect lattice as it is at 0 K, whether or not that survives to this temperature.", "The force constants were fitted to the forces in 128 randomly displaced supercells, with Born charges found by perturbation theory with r²SCAN.", "The strongest bonds set the cubic forces' share, which says little of a loosely held atom.", "The carriers' medians are weighted by the heat that each mode carries, and that of the free path needn't be the product of the other two. These medians follow whichever modes still carry the heat, so more scattering can raise them.", "Branches are counted from the lowest at each wavevector.", "The phonons' mesh has 990 wavevectors, and a listed mode's share of the heat is that of all its equivalent wavevectors together. The modes nearest Γ also stand for the longer waves that the mesh misses, so their shares, and those of the lowest frequencies, depend on the mesh.", "Tunnelling between branches is in the conductivity, and is left out of the shares of the heat and of the medians.", "The grains' walls are taken to scatter every phonon. The values by axis within one grain have the bulk crystal's tunnelling.", "Wavevectors q are in the reciprocal axes of the conventional cell. After ≡ comes the shortest equivalent one."], "caution": "Some of these results are doubtful; see the notes after them.", "structure": {"cell": {"a": 6.873, "b": 13.428, "c": 6.545}, "sites": [["Ba", "8j", 0.1959, 0.3609, 0], ["Zn", "4a", 0, 0, 0.25], ["As", "8j", 0.2012, 0.1074, 0]], "relaxed_in": "r²SCAN+rVV10", "starting_structure": "a measured one from the Crystallography Open Database"}, "values": {"conductivity_W_per_m_K": 0.86, "conductivity_by_axis_W_per_m_K": {"a": 0.82, "b": 0.7, "c": 1.1}, "isotopically_pure_conductivity_W_per_m_K": 0.86, "conductivity_in_100_nm_grains_W_per_m_K": 0.73, "conductivity_by_axis_within_one_100_nm_grain_W_per_m_K": {"a": 0.69, "b": 0.57, "c": 0.92}, "frequency_below_which_heat_is_carried_in_100_nm_grains_cm-1": {"50%": 39, "90%": 98}, "percent_of_heat_by_the_lowest_three_branches_in_100_nm_grains": 70, "lattice_thermal_diffusivity_mm2_per_s": 0.63, "isochoric_heat_capacity_MJ_per_m3_K": 1.36, "heat_carriers": {"median_free_path_nm": 11, "median_speed_km_per_s": 1.8, "median_lifetime_ps": 5.1, "percent_of_heat_capacity_that_carries_half_the_heat": 1.1}, "frequency_below_which_heat_is_carried_cm-1": {"50%": 34, "90%": 92}, "percent_of_heat_by_frequency_cm-1": {"0 to 20": 23, "20 to 40": 36, "40 to 60": 18, "60 to 80": 10, "80 to 100": 6, "100 to 120": 3, "over 120": 5}, "percent_of_heat_by_branch": {"1": 28, "2": 25, "3": 23, "4": 2, "5": 1, "6": 1, "7 to 30": 21}, "modes_that_carry_the_most_heat": [{"branch": 3, "at": "q = (1/9, 1/5, 1/11)", "equivalent_wavevectors": 8, "frequency_cm-1": 30, "speed_km_per_s": 3.4, "lifetime_ps": 10, "percent_of_heat": 2.6}, {"branch": 3, "at": "q = (1/9, 1/5, 0)", "equivalent_wavevectors": 4, "frequency_cm-1": 26, "speed_km_per_s": 3.5, "lifetime_ps": 14, "percent_of_heat": 2.1}, {"branch": 3, "at": "q = (0, 0, 1/11)", "equivalent_wavevectors": 2, "frequency_cm-1": 19, "speed_km_per_s": 4.0, "lifetime_ps": 21, "percent_of_heat": 2.1}, {"branch": 3, "at": "q = (0, 1/5, 1/11)", "equivalent_wavevectors": 4, "frequency_cm-1": 24, "speed_km_per_s": 3.4, "lifetime_ps": 15, "percent_of_heat": 2.0}, {"branch": 2, "at": "q = (0, 1/5, 0)", "equivalent_wavevectors": 2, "frequency_cm-1": 9, "speed_km_per_s": 1.8, "lifetime_ps": 86, "percent_of_heat": 2.0}, {"branch": 1, "at": "q = (1/9, 0, 0)", "equivalent_wavevectors": 2, "frequency_cm-1": 10, "speed_km_per_s": 1.9, "lifetime_ps": 68, "percent_of_heat": 1.9}, {"branch": 3, "at": "q = (1/9, 0, 1/11)", "equivalent_wavevectors": 4, "frequency_cm-1": 26, "speed_km_per_s": 3.6, "lifetime_ps": 11, "percent_of_heat": 1.7}, {"branch": 1, "at": "q = (1/9, 0, 1/11)", "equivalent_wavevectors": 4, "frequency_cm-1": 13, "speed_km_per_s": 1.9, "lifetime_ps": 33, "percent_of_heat": 1.5}], "heat_capacity_weighted_anharmonic_linewidth_percent_of_frequency": 5.4, "cubic_forces_at_classical_thermal_displacements_percent_of_harmonic": 29, "four_phonon_percent_of_heat_carrying_phonons_scattering": 10, "tunnelling_percent_of_conductivity": 17}, "ground_state": {"method": "r²SCAN+rVV10", "program": "dft", "energy_above_hull_meV_per_atom": 0, "magnetic_order": "none"}, "notes_on_the_results": {"notes": ["The conductivity would be 10% higher without four-phonon scattering, and unchanged in the relaxation-time approximation.", "Our own correction for the longest sound waves, which phono3py's mesh samples poorly, gives 10% of the conductivity.", "Tunnelling isn't calculated again for the mean values without four-phonon scattering, with one isotope of each element and in grains, but is held at 0.14 W/(m K).", "By the fitted force constants, the lowest optical mode at Γ is 67 cm⁻¹, moving the atoms mostly along b, with 87% of its kinetic energy on Ba and 11% on Zn; and the lowest mode of the waves that double the cell, at the zone-boundary point q = (0, 0, 1) ≡ (0, 1, 0), is 30 cm⁻¹, moving the atoms mostly along c, with 50% of its kinetic energy on Ba, 33% on As and 17% on Zn. Under 40 cm⁻¹ the fit can be off by tens of cm⁻¹, and can hide a weak instability.", "At 600 K its phonons are strongly damped. Heat then also shifts their frequencies, which is left out, and can change the value by a third or more.", "A separate calculation of its harmonic spectrum, by frozen waves, found no imaginary mode at its own wavevectors.", "The remaining notes are on the crystal's structure and ground state.", "Learned potentials relaxed some other structures of this formula and put them higher, and DFT didn't calculate them, so one may still be lower.", "At its size, the gap in r²SCAN+rVV10 is typically 20 to 40% too narrow, by our tests, and can be under half the real one."]}, "run_times": {"this_property": ["Drawing of randomly displaced supercells: 2 s on 4 vCPUs (Intel Xeon).", "r²SCAN+rVV10 single point, 120 runs: from 8 s (40 atoms, 4 k-points) to 27 s (50 atoms, 2×2×2 k-mesh) on 16 vCPUs (AMD EPYC), summing to 29 min.", "r²SCAN+rVV10 single point, 12 runs (30 atoms, 6 k-points): 17 to 21 s each on 4 vCPUs (AMD EPYC), summing to 3.8 min.", "r²SCAN DFPT permittivity and Born charges with their ground state (10 atoms, 75 k-points, 400-point k-mesh for the density and further k-points of its own for the field's response): 78 s on 16 vCPUs (AMD EPYC).", "phono3py and FourPhonon, phonon Boltzmann transport with three-phonon scattering and randomly sampled four-phonon processes, after a fit of force constants to given forces (10 atoms, 990 three-phonon q-points): 3.9 min on 16 vCPUs (AMD EPYC).", "Together these used 9.3 vCPU-hours."]}}